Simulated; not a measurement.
{"formula": "ZnZrNb2O8", "space_group": "P2", "property": "point defect", "of": {"defect": "Nb on Zr's site"}, "method": {"name": "DD-RSH-CAM supercell at one k-point, with the atoms held where r²SCAN left them after a search in PBEsol, and corrected for its size", "program": "VASP 6.6.1, with our DFT code for the band gap and the permittivities, and pydefect 0.10.1 for the correction"}, "notes": ["Charges from +1 to −1 were calculated, in a supercell of 96 atoms whose images lie 11.2 Å apart. There, at one mean-value k-point, away from Γ, VASP relaxed eleven defect structures with PBEsol, and then, with r²SCAN, the best at each charge that the defect held. A relaxation stops, often at its first step in the second functional, once it is predicted to gain under 4 meV more in the first or 8 meV in the second, and that gain is counted. One that runs out of steps may have up to 50 meV left. The size correction (after Kumagai and Oba) uses a static permittivity of 22 to 45 by axis.", "Where Nb has a partly filled d or f shell, its levels are less sure, since its structures and spins come from semilocal functionals, and a hybrid too can misplace such a shell.", "Each charge's spin was chosen at a k-point that splits degenerate levels, and in PBEsol unless another came close there, so a higher one may be the true one. Only the nearest neighbours are listed, so longer bonds may be left out.", "The remaining notes are on the crystal's structure and ground state.", "In a wide-gap oxide of Ti, V, Nb, Ta, Mo or W, the gap in r²SCAN is typically 0 to 15% below the measured edge of absorption, by our tests."], "caution": "Some of these results are doubtful; see the notes after them.", "structure": {"cell": {"a": 4.822, "b": 5.733, "c": 5.06, "beta": 91.12}, "sites": [["Zn", "1a", 0, 0, 0], ["Zr", "1b", 0, 0.3766, 0.5], ["Nb", "1c", 0.5, 0.5244, 0], ["Nb", "1d", 0.5, 0.8899, 0.5], ["O", "2e", 0.233, 0.0843, 0.3406], ["O", "2e", 0.2424, 0.3191, 0.838], ["O", "2e", 0.2771, 0.5901, 0.3168], ["O", "2e", 0.285, 0.8039, 0.8114]], "relaxed_in": "r²SCAN", "starting_structure": "a calculated one from the Materials Project"}, "values": {"host_band_gap_eV": 5.82, "stable_charges": [1, 0, -1], "transition_levels": [{"charges": "+1/0", "above_valence_band_eV": 4.29, "below_conduction_band_eV": 1.53}, {"charges": "0/-1", "above_valence_band_eV": 4.91, "below_conduction_band_eV": 0.91}]}, "ground_state": {"method": "r²SCAN", "program": "our DFT code", "energy_above_hull_meV_per_atom": 17, "magnetic_order": "none"}, "notes_on_the_results": {"notes": ["VASP then ran DD-RSH-CAM on three of the defect's structures and on the perfect cell, with the atoms held. Those are the states that were stable in r²SCAN or might become so, with any other spin that lay lowest in PBEsol but that neither of the two could hold, and the hybrid hasn't tested any other charge. The valence-band top is the perfect cell's highest level, moved by r²SCAN's step from its k-point to the true top, and the gap of 5.8 eV is DD-RSH-CAM's by our DFT code. DD-RSH-CAM's share of exact exchange falls from 100% at short range to 20% at long range, which is the inverse of the crystal's electronic permittivity, and is half way between at 0.3 Å. Where a band edge is made of d levels whose shell isn't full, DD-RSH-CAM's gap can be far too wide: by 1 to 3 eV in the monoxides from MnO to NiO (Liu et al., 2020, J. Phys.: Condens. Matter 32, 015502). In our tests it is 0.7 eV too wide in TiO₂, whose shell is empty, and in LiCoO₂, whose cobalt has no moment, it is 6.5 eV where HSE06 gives 4.2.", "As the Fermi level rises through the gap, the defect's charge goes from +1 to 0, then −1. (+1/0) lies 4.29 eV above the valence-band top and 1.53 eV below the conduction-band bottom. (0/−1) lies 4.91 eV above the valence-band top and 0.91 eV below the conduction-band bottom.", "Counting from the valence-band top, the study from r²SCAN's energies, in HSE06's gap of 4.9 eV, has (+1/0) at 3.79 eV; (0/−1) at 4.11 eV. That puts (+1/0) 1.07 eV and (0/−1) 0.75 eV below HSE06's conduction-band bottom.", "At a charge of +1, it has 6 O at 1.93 to 2.13 Å, where Zr had 6 O at 2.05 to 2.18 Å. At a charge of 0, with one unpaired electron and 73% of the atoms' spin on one Nb, it has 6 O at 2.00 to 2.12 Å, where Zr had 6 O at 2.05 to 2.18 Å. At a charge of −1, with two unpaired electrons and 58% of the atoms' spin on one Nb, it has 6 O at 2.03 to 2.12 Å, where Zr had 6 O at 2.05 to 2.18 Å.", "At a charge of −1, DD-RSH-CAM leaves a force of 1.0 eV/Å, net of any in the perfect cell, on an atom, so that state might gain up to some tenths of an eV by relaxing."], "on_the_method": {"known_error": "This sort of defect wasn't checked systematically, but donors' levels deeper than 0.1 eV were 0.4 eV from measured ones on average, and anion vacancies' 0.2 eV."}}, "run_times": {"this_property": ["Our DFT code, r²SCAN DFPT permittivity and Born charges with their ground state (12 atoms, 72 k-points, further k-points of its own for the field's response): 11 s on 16 vCPUs (AMD EPYC).", "Our DFT code, RPA@r²SCAN dielectric matrix at one q-point with its ground state (12 atoms, 4 k-points, 1,255 empty bands, 150 eV screening cutoff): 21 s on 16 vCPUs (Intel Xeon).", "Our DFT code, DD-RSH-CAM single point (12 atoms, 40 k-points): 46 s on 16 vCPUs (Intel Xeon).", "Our DFT code, DD-RSH-CAM's screened stand-in single point with band energies (12 atoms, 40 k-points, bands at 6 k-points): 72 s on 16 vCPUs (Intel Xeon).", "Our DFT code, r²SCAN single point (12 atoms, 72 k-points): 16 s on 4 vCPUs (Intel Xeon Platinum 8259CL).", "Our DFT code, HSE06 single point with band energies (12 atoms, 40 k-points, bands at 6 k-points): 50 s on 16 vCPUs (AMD EPYC).", "Our DFT code, r²SCAN single point with band energies (12 atoms, 144 k-points, bands at 4 k-points): 14 s on 4 vCPUs (AMD EPYC).", "Our DFT code, r²SCAN DFPT Γ-point phonons, permittivity and Born charges with their ground state (12 atoms, 72 k-points, further k-points of its own for the field's response): 29 s on 16 vCPUs (AMD EPYC).", "pydefect, finite-size charge corrections, 13 runs: 2 to 3 s each on 4 vCPUs (AMD EPYC), summing to 35 s.", "Its runs, timed or not, include those on the perfect crystal, and the semilocal search for the defect's structures."]}}